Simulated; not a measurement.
{"formula": "HgCl", "space_group": "I4/mmm", "property": "the optical frequencies, with the atoms that move in each", "method": {"name": "lattice dynamics at Γ, starting from the crystal as relaxed in BLYP", "program": "our DFT code", "run_in": "BLYP", "as_run": ["Our DFT code calculated the vibrations at Γ by perturbation theory in BLYP, for the relaxed crystal."], "in_general": "The harmonic frequencies at the zone centre of the primitive cell are calculated in the ground state's own method and magnetic order, for a metal or an insulator. They leave out the longitudinal shift, anharmonicity and the rest of the zone, so they can't show that a crystal is stable. Against 15 or more crystals' measurements, r²SCAN's and HSE06's highest frequency was typically 2 or 3% off, more if soft. Our DFT code gives the force constants, or VASP the forces on displaced atoms, from which our own scripts take them. The scripts impose the crystal's symmetry and the acoustic sum rule, and find the modes."}, "notes": ["Our DFT code calculated the vibrations at Γ by perturbation theory in BLYP, for the relaxed crystal."], "caution": "Some of these results are doubtful; see the notes after them.", "values": {"lowest_optical_vibration_at_Γ_in_cm⁻¹": 31, "highest_vibration_at_Γ_without_the_longitudinal_shift_in_cm⁻¹": 268}, "structure": {"cell": {"a": 5.065, "c": 11.203}, "sites": [["Hg", "4e", 0, 0, 0.1171], ["Cl", "4e", 0, 0, 0.3354]], "relaxed_in": "BLYP", "starting_structure": "a measured one from the Crystallography Open Database"}, "notes_on_the_results": {"notes": ["Optical vibrations at Γ in cm⁻¹, each with the element that has the largest share of its kinetic energy: 31 (×2, 83% Hg), 34 (×2, 85% Cl), 99 (×2, 83% Cl), 141 (72% Hg), 237 (85% Cl), 268 (72% Cl). In a polar crystal these are the transverse frequencies.", "Each element's frequency in cm⁻¹, if one of its atoms moved in every primitive cell, all in step, with the other atoms held, as a root mean square over sites and directions: Hg 90 and Cl 143. The root mean square of all the frequencies at Γ, with the three acoustic ones as zero, is 120 cm⁻¹."], "on_the_method": {"caveats": ["Its layers, chains or molecules are all but unbound in this functional, so its volume probably depends on where the relaxation stopped."]}}, "run_times": {"this_calculation": ["Our DFT code, BLYP DFPT Γ-point phonons with their ground state (4 atoms, 75 k-points): 34 s on 4 vCPUs (Intel Xeon)."]}}